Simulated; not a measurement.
{"formula": "La6As2Te3Se", "space_group": "C2/m", "property": "plasma frequency and Fermi velocity", "method": {"name": "r²SCAN+rVV10", "program": "The DFT code and BoltzTraP2 26.3.1", "known_error": "In our tests on 28 metals, its plasma frequencies missed the measured ones by 13% in the median and were mostly too high, most of all in the magnets Fe and FeSn, at 1.7 and 2.6 times the measured."}, "notes": ["BoltzTraP2 interpolated the bands from 10112 irreducible k-points. The sums over the Fermi surface are at 300 K, without spin–orbit coupling. The plasma frequency is Drude's, unscreened. All electrons are taken to have one mean free path λ, which isn't calculated. Correlations that make electrons heavier are left out."], "values": {"plasma_frequency_eV": 3.06, "rms_fermi_velocity_1e5_m_per_s": 5.1, "resistivity_times_mean_free_path_1e-16_ohm_m2": 28.1, "lowest_plasma_frequency_eV": 2.68, "highest_plasma_frequency_eV": 3.23, "resistivity_times_mean_free_path_along_best_axis_1e-16_ohm_m2": 25.3, "resistivity_times_mean_free_path_along_worst_axis_1e-16_ohm_m2": 34.6}, "structure": {"cell": {"a": 19.546, "b": 4.417, "c": 8.999, "beta": 104.73}, "sites": [["La", "4i", 0.1625, 0, 0.6008], ["La", "4i", 0.1732, 0, 0.068], ["La", "4i", 0.4929, 0, 0.262], ["As", "4i", 0.3336, 0, 0.1673], ["Te", "2a", 0, 0, 0], ["Te", "4i", 0.3342, 0, 0.6666], ["Se", "2c", 0, 0, 0.5]], "relaxed_in": "r²SCAN+rVV10", "starting_structure": "a calculated one from the Alexandria database"}, "ground_state": {"method": "r²SCAN+rVV10", "program": "dft", "energy_above_hull_meV_per_atom": 2, "magnetic_order": "none"}, "notes_on_the_results": {"notes": ["The plasma frequency is 3.23 eV along b, 3.22 at 28° from [101] and 2.68 at 14° from [10−1], with a root mean square of 3.06. On their own k-mesh, these sums have 0.43 states per eV and atom at the Fermi level.", "The resistivity times λ is 25.3 × 10⁻¹⁶ Ω m² along b, 26.1 at 26° from [101] and 34.6 at 15° from [10−1], with a harmonic mean of 28.1."]}, "run_times": {"this_property": ["r²SCAN+rVV10 single point with band energies, 19 runs (12 atoms, 135 k-points): from 18 s (bands at 69 k-points) to 1.8 min (bands at 1,445 k-points) on 16 vCPUs (AMD EPYC), summing to 20 min.", "BoltzTraP2, band interpolation and Boltzmann transport, 4 runs (12 atoms, 6 bands): from 3 s (69 irreducible k-points) to 8 s (1,171 irreducible k-points) on 4 vCPUs (AMD EPYC), summing to 17 s.", "BoltzTraP2, band interpolation and Boltzmann transport, 2 runs (12 atoms, 6 bands): 40 s (3,554 irreducible k-points) and 5.3 min (10,112 irreducible k-points) on 32 vCPUs (AMD EPYC).", "Together these used 8.5 vCPU-hours."]}}